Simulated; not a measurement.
{"formula": "PbOsF6", "space_group": "P-1", "property": "magnetic ordering temperature, exchange couplings and magnons", "method": {"name": "r²SCAN fit to collinear orders' energies, with a classical Monte Carlo", "program": "The DFT code and UppASD 6.0.2", "known_error": "On insulators in our tests, it came within a quarter of the measured ordering temperature for 8 of 17, and was mostly too high."}, "notes": ["These values belong to the calculated collinear order, which may well not be the real one, and another order would have others.", "The couplings are from the energies of collinear orders, with the relaxed crystal held. 17 runs were made, in cells of up to 32 atoms. The k-meshes have 45 to 90 points.", "The magnons are from linear spin-wave theory without anisotropy.", "The Curie–Weiss temperature is much rougher than an ordering temperature, and can have the wrong sign where couplings compete.", "A coupling's neighbours are the number of such pairs that an atom of its first site has, on average.", "With the same couplings, quantum spins S would have mean-field and Curie–Weiss temperatures (S + 1)/S times as large as these classical ones.", "The values leave out spin–orbit coupling.", "The remaining notes are on the crystal's structure and ground state.", "The magnetic orders were compared without spin–orbit coupling, which is strong on Os, and can change which is lowest.", "r²SCAN can choose the wrong magnetic order, or give one to a crystal that really has none."], "caution": "The crystal's structure or ground state is in some doubt; see the notes after the results.", "values": {"neel_temperature_K": 2.3, "mean_field_temperature_K": 3.8, "curie_weiss_temperature_K": 0.27, "model_keeps_the_order": true, "magnon_bandwidth_meV": 1.6, "fastest_magnon_speed_km_per_s": 0.46, "slowest_magnon_speed_km_per_s": 0.1, "mean_spins_with_what_they_induce_μB": {"Os": 2.0}, "chief_couplings": [{"pair": "Os–Os", "distance_Å": 4.66, "neighbours": 2, "spins": "opposed", "J_meV": -0.1}, {"pair": "Os–Os", "distance_Å": 5.59, "neighbours": 2, "spins": "parallel", "J_meV": 0.3}, {"pair": "Os–Os", "distance_Å": 5.7, "neighbours": 2, "spins": "opposed", "J_meV": -0.07}, {"pair": "Os–Os", "distance_Å": 5.7, "neighbours": 2, "spins": "opposed", "J_meV": -0.05}, {"pair": "Os–Os", "distance_Å": 6.5, "neighbours": 2, "spins": "parallel", "J_meV": -0.04}, {"pair": "Os–Os", "distance_Å": 7.52, "neighbours": 2, "spins": "opposed", "J_meV": -0.01}]}, "structure": {"cell": {"a": 4.661, "b": 5.591, "c": 5.705, "alpha": 96.56, "beta": 106.9, "gamma": 113.24}, "sites": [["Pb", "1a", 0, 0, 0], ["Os", "1g", 0, 0.5, 0.5], ["F", "2i", 0.1011, 0.2573, 0.6796], ["F", "2i", 0.2348, 0.4641, 0.2739], ["F", "2i", 0.3664, 0.8243, 0.7654]], "relaxed_in": "r²SCAN", "starting_structure": "a calculated one, made by putting other elements into a structure from the Materials Project or the Crystallography Open Database and relaxing it with the learned potential PET-OMat"}, "ground_state": {"method": "r²SCAN", "program": "dft", "energy_above_hull_meV_per_atom": 76, "magnetic_order": "antiferromagnetic", "kind_of_order_is_decided_in_this_method": false}, "notes_on_the_results": {"notes": ["They are fitted to E = −Σ J e·e over pairs of unit vectors, so a positive J favours parallel spins. There are 7 couplings, out to 7.5 Å, which take in those of longer bonds. Of the couplings, 1 is too small to tell from none, and taken as none. The fit misses the energies by 0.00 meV per spin, where those energies span 0.86 meV per spin.", "All of one atom's couplings add up to: Os +0.98 meV. In such a sum each counts as positive where it favours this order. In the model, parallel spins lie 0.45 meV per spin above this order, with the structure held.", "In the model this order is stable against every small turn, so no spiral, canting or other order lies lower.", "The remaining notes are on the crystal's structure and ground state.", "The crystal's relaxation began in space group R-3 with 8 atoms in the primitive cell, and didn't keep that symmetry.", "The magnetic order is undecided, since the lowest states are too close to rank with confidence.", "Without a U, the gap in r²SCAN of a compound with moments on an open d shell can be several times too narrow."]}, "run_times": {"this_property": ["r²SCAN single point, 17 runs (spin-polarised): from 8 s (16 atoms, 90 k-points) to 36 s (32 atoms, 48 k-points) on 16 vCPUs, summing to 6.3 min.", "UppASD, classical Heisenberg Monte Carlo temperature scan with the model's ground state and spin waves (2 spins and 12 couplings per cell, supercells of some thousands of spins): 22 s on 16 vCPUs (Intel Xeon).", "Together these used 1.8 vCPU-hours."]}}